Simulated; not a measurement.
{"formula": "YNi2As2", "space_group": "I4/mmm", "property": "Bader charges", "method": {"name": "r²SCAN, with Bader's analysis of the density", "program": "our DFT code", "known_error": "In our tests on over 100 crystals, our DFT code's and VASP's mean charges of an element differed by 0.01 e in the median, and by about 0.3 e at most, in perchlorates, where our DFT code's match a calculation with all the electrons."}, "notes": ["A Bader charge is not an oxidation state: in a salt it's usually smaller, and in an alloy it also counts how the atoms share the space.", "Our own script averages the atoms' charges, and gives any maximum of the density on a bond between two like atoms of a non-metal or metalloid to those atoms.", "Electrons between the atoms, as in an electride, count as an atom's unless the density has a maximum there."], "caution": "The crystal's structure or ground state is in some doubt; see the notes after the results.", "values": {"mean_charges_e": {"Y": 1.73, "Ni": -0.12, "As": -0.74}, "mean_basin_volumes_Å3": {"Y": 15.2, "Ni": 12.8, "As": 19.3}}, "structure": {"cell": {"a": 4.013, "c": 9.862}, "sites": [["Y", "2a", 0, 0, 0], ["Ni", "4d", 0, 0.5, 0.25], ["As", "4e", 0, 0, 0.3705]], "relaxed_in": "r²SCAN", "starting_structure": "a calculated one from the Open Quantum Materials Database"}, "ground_state": {"method": "r²SCAN", "program": "our DFT code", "energy_above_hull_meV_per_atom": 69, "magnetic_order": "none"}, "notes_on_the_results": {"notes": ["The remaining notes are on the crystal's structure and ground state.", "Another structure of this formula, one built by analogy with a form of SmNi₂As₂, in space group P4/nmm, lies 22 meV per atom below the crystal."]}, "run_times": {"this_property": ["Our DFT code, r²SCAN single point with Bader charges (5 atoms, 1,125 k-points): 21 s on 4 vCPUs (Intel Xeon)."]}}